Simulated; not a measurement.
{"formula": "ScIr", "space_group": "Pm-3m", "property": "Seebeck coefficient against doping and temperature", "of": {"carriers": "electrons"}, "method": {"name": "Boltzmann equation at a constant relaxation time, on HSE06's bands with spin–orbit coupling, as our own script fitted them to its levels and r²SCAN's", "program": "The DFT code and BoltzTraP2 26.3.1", "known_error": "In our tests on five undoped semimetals at 300 K, it had the wrong sign in two, and missed the measured coefficients by 8 to 79 μV/K, while it gave another, Fe₂VAl, a false gap of about 1 eV. In later tests with the DFT code on ScAs and WSi₂, whose bands overlap by over 1 eV, it had the right signs, and missed their small coefficients by up to 7 μV/K. Our only test on a doped crystal whose bands overlap by over 0.1 eV in r²SCAN was Cu₃SbSe₄, which is really a semiconductor, and there it missed measured coefficients by up to 370 μV/K."}, "notes": ["BoltzTraP2 interpolated the bands from 604 k-points that symmetry leaves distinct, and misses further points near the edges by about 6 meV.", "Each mass is that of one parabolic band with as many electrons and the same conductivity or Seebeck coefficient. Those are of the electrons alone, and count the undoped crystal's own among them.", "While one sign of carrier conducts, the coefficient depends on how the relaxation time changes with energy, and not on its length. The second set of values has scattering in proportion to the density of states, which in doped crystals missed measurements by more, nearly always falling short, and sometimes had the wrong sign. Among undoped semimetals it had the measured sign in CoSi, NbP, NbAs, TaAs and ScAs, but on r²SCAN's bands not in Fe₂VAl.", "Doping only moves the Fermi level in the static crystal's bands, which is crude at 10²¹ per cm³. Phonon drag and polarons are left out, and whether the crystal can be so doped or so heated isn't calculated."], "caution": "Some of these results are doubtful; see the notes after them.", "values": {"net_doping_per_cm3": [1e+18, 1e+19, 1e+20, 1e+21], "seebeck_coefficient_microvolt_per_K": {"300 K": [15, 15, 16, -19], "600 K": [27, 27, 24, -48], "900 K": [24, 23, 16, -67]}, "seebeck_coefficient_with_scattering_by_density_of_states_microvolt_per_K": {"300 K": [26, 26, 24, 3], "600 K": [61, 61, 58, 20], "900 K": [76, 76, 75, 43]}, "conductivity_over_relaxation_time_1e18_per_ohm_m_s": {"300 K": [100, 100, 100, 82], "600 K": [110, 110, 100, 100], "900 K": [120, 120, 120, 130]}, "undoped_seebeck_coefficient_microvolt_per_K": {"300 K": 15, "600 K": 27, "900 K": 24}, "undoped_seebeck_coefficient_with_scattering_by_density_of_states_microvolt_per_K": {"300 K": 26, "600 K": 61, "900 K": 76}, "undoped_conductivity_over_relaxation_time_1e18_per_ohm_m_s": {"300 K": 100, "600 K": 110, "900 K": 120}, "undoped_carriers_of_each_sign_per_cm3": {"300 K": 2.9e+20, "600 K": 3.4e+20, "900 K": 4.3e+20}, "fermi_level_above_the_conduction_band_bottom_eV": {"300 K": [0.13, 0.13, 0.15, 0.28], "600 K": [0.13, 0.13, 0.14, 0.27], "900 K": [0.12, 0.12, 0.13, 0.25]}, "conductivity_mass_in_electron_masses": {"300 K": [0.26, 0.26, 0.27, 0.37], "600 K": [0.29, 0.29, 0.3, 0.36], "900 K": [0.31, 0.31, 0.32, 0.34]}, "seebeck_mass_in_electron_masses": {"300 K": [0.96, 0.96, 0.94, 1.3], "600 K": [1.1, 1.1, 1.2, 1.9], "900 K": [1.6, 1.6, 1.7, 2.4]}, "highest_power_factor_over_relaxation_time_1e10_W_per_m_K2_s": {"300 K": 3.0, "600 K": 23, "900 K": 58}, "doping_at_that_power_factor_per_cm3": {"300 K": 1e+21, "600 K": 1e+21, "900 K": 1e+21}, "seebeck_coefficient_at_that_power_factor_microvolt_per_K": {"300 K": -19, "600 K": -48, "900 K": -67}, "overlap_of_these_bands_eV": 0.27}, "structure": {"cell": {"a": 3.212}, "sites": [["Sc", "1a", 0, 0, 0], ["Ir", "1b", 0.5, 0.5, 0.5]], "relaxed_in": "r²SCAN", "starting_structure": "a measured one from the Crystallography Open Database"}, "ground_state": {"method": "r²SCAN", "program": "dft", "energy_above_hull_meV_per_atom": 0, "magnetic_order": "none"}, "notes_on_the_results": {"notes": ["The bands are r²SCAN's, corrected by a fit to HSE06's own levels at 107 k-points. Near the edges the fit misses a point that is left out of it by about 22 meV, on average.", "The bands have an overlap of 0.27 eV, against an overlap of 0.36 eV in r²SCAN with spin–orbit coupling. A narrow gap or an overlap can change much with the method, and these results with it.", "Within 0.3 eV of their bottom, the conduction bands have minima at a point near k = (0.5, 0.5, 0.26) (6 valleys) and at R (one valley, 0.07 eV higher). Here k is in the reciprocal axes of the conventional cell. Valleys with a barrier of under 15 meV between them count as one.", "If the real crystal has a gap, even HSE06 may leave it too narrow or closed, since the structure was relaxed without one, which can move the bonds that set it.", "The undoped crystal's own electrons and holes change the coefficient by 10 μV/K or more up to 10²¹ per cm³ at 300 K, up to 10²¹ at 600 K and up to 10²¹ at 900 K, and the second set's often at heavier doping and lower temperature too. Those values, of which some even have their sign reversed, hang on the overlap, and on giving electrons and holes the same relaxation time.", "The undoped values hang on the overlap, and the coefficient above all on the assumption that electrons and holes have the same relaxation time.", "The highest power factor is sought among the dopings of 10¹⁷ to 10²¹ per cm³ that give the coefficient the carriers' own sign, and leave the Fermi level within 0.5 eV of the overlap. At 300, 600 and 900 K it is still rising at one of those limits. At 300, 600 and 900 K its coefficient is under 100 μV/K in size, so the carriers' own conduction of heat would leave a poor thermoelectric."]}, "run_times": {"this_property": ["r²SCAN+SOC single point with band energies, 8 runs (2 atoms, 1,458 k-points): from 6 s (bands at 8 k-points) to 14 s (bands at 247 k-points) on 4 vCPUs (AMD EPYC), summing to 74 s.", "Gaussian-process model of a hybrid's correction to the bands, 5 runs: 3 to 4 s each on 4 vCPUs (AMD EPYC), summing to 17 s.", "HSE06+SOC single point with band energies, 4 runs (2 atoms, 256 k-points, light settings): from 2.3 min (bands at 20 k-points) to 3.8 min (bands at 28 k-points) on 16 vCPUs (AMD EPYC), summing to 12 min.", "BoltzTraP2, band interpolation and Boltzmann transport (2 atoms, 4 bands, 604 irreducible k-points): 56 s on 4 vCPUs (AMD EPYC).", "BoltzTraP2, band interpolation and search for valleys (2 atoms, 4 bands, 604 irreducible k-points): 57 s on 4 vCPUs (AMD EPYC).", "Together these used 3.5 vCPU-hours."]}}